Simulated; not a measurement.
{"formula": "Tl6PaCl12", "space_group": "R-3", "property": "orbital make-up of the electronic states", "method": {"name": "r²SCAN+rVV10, with Löwdin's projections of the states", "program": "our DFT code", "known_error": "In our tests on 61 crystals, our DFT code and VASP agreed within 0.05 eV on a centre and 1 point on a share nine times in ten, but another choice of orbitals often changes a share by 10 to 60% of itself, and typically moves a centre by 0.1 eV, or by 0.3 for an early metal's d and 0.7 for a metal's p."}, "notes": ["Our DFT code projects the states on free atoms' orbitals, made orthogonal by Löwdin's method, and our own script averages over energy, so counts and shares are approximate.", "A shell's centre is the mean energy of the middle 80% of its filled states, over all its element's atoms, and its marks are the means around their 10% and 90% points. Its count includes its share of the bonds, so a formally empty shell has one too.", "Energies are from the Fermi level, and states are counted down to −12 eV, or −17 for Tl 6s, Tl 6p, Pa 6d and Cl 3p. A shell may have gaps between its marks, so its centre is a mean and needn't be a level. Weight in a distant band can pull a mark far out, and the centre too.", "In reality the 5f states of Pa are much changed by spin–orbit coupling and by correlation, which are left out, so their figures are only a rough guide.", "Densities of states are of both spins, and are converged to about 5%, except beside narrow peaks and in dips. Those at the Fermi level are averaged over about 0.1 eV, so beside a steep edge they take in its tail.", "The rest of the states lies in shells that aren't named, such as most elements' outer s, or in no orbital, as between the atoms. Most metals' empty p shells aren't projected on, so their neighbours' counts and shares take in part of that weight.", "The d shell of Pa is wide enough to take in part of the neighbours' states, so its weight in the filled states and at the Fermi level can be too high.", "These states are calculated without spin–orbit coupling, which would split Tl 6p.", "The remaining notes are on the crystal's structure and ground state.", "Few compounds of Pa have been made, so a missing competing phase is likelier than usual.", "Without a U, r²SCAN+rVV10 can turn an insulating oxide or halide with moments into a metal.", "r²SCAN+rVV10 can give a metal moments that are too large, or that the real one lacks, and can choose the wrong order."], "caution": "The crystal's structure or ground state is in some doubt; see the notes after the results.", "values": {"filled_shells": {"Tl 6s": {"electrons_per_atom": 1.9, "centre_eV": -3.15, "lower_mark_eV": -4.8, "upper_mark_eV": -0.2}, "Tl 6p": {"electrons_per_atom": 0.8, "centre_eV": null, "lower_mark_eV": null, "upper_mark_eV": -1.0}, "Pa 6d": {"electrons_per_atom": 2.5, "centre_eV": null, "lower_mark_eV": null, "upper_mark_eV": -3.2}, "Pa 5f": {"electrons_per_atom": 1.6, "centre_eV": -2.69, "lower_mark_eV": -3.1, "upper_mark_eV": -1.6}, "Cl 3p": {"electrons_per_atom": 5.3, "centre_eV": -2.39, "lower_mark_eV": -4.2, "upper_mark_eV": -0.9}}, "states_at_the_fermi_level_per_eV_per_atom": 0.58, "mean_states_per_eV_per_atom_in_ranges_from_the_fermi_level": {"−1.5 to 0 eV": 0.58, "−0.3 to 0 eV": 0.93, "0 to 0.3 eV": 0.18, "0 to 1.5 eV": 0.11}, "shares_at_the_fermi_level_percent": {"Cl 3p": 58, "Tl 6s": 35, "Tl 6p": 5, "Pa 5f": 1, "the rest": 1}, "states_at_the_fermi_level_per_eV_per_atom_of_its_element": {"Tl 6s": 0.64, "Tl 6p": 0.096, "Pa 6d": 0.045, "Pa 5f": 0.095, "Cl 3p": 0.53}}, "structure": {"cell": {"a": 13.207, "c": 12.171}, "sites": [["Tl", "18f", 0.0375, 0.2605, 0.6203], ["Pa", "3a", 0, 0, 0], ["Cl", "18f", 0.0333, 0.2066, 0.3791], ["Cl", "18f", 0.0676, 0.1826, 0.8816]], "relaxed_in": "r²SCAN+rVV10", "starting_structure": "a calculated one from the Alexandria database"}, "ground_state": {"method": "r²SCAN+rVV10", "program": "our DFT code", "energy_above_hull_meV_per_atom": 89, "magnetic_order": "ferromagnetic", "kind_of_order_is_decided_in_this_method": false}, "notes_on_the_results": {"notes": ["Part of Tl 6p lies far down, among the s bands, which pull its lower mark down to −14.2 eV, and can pull its centre too, which comes out at −4.65 eV, so neither is given as a value.", "Part of Pa 6d lies far down, among the s bands, which pull its lower mark down to −15.3 eV, and can pull its centre too, which comes out at −6.00 eV, so neither is given as a value.", "Within 1.5 eV of the Fermi level the density of states, per eV and atom and averaged over about 0.1 eV, is highest (1.65) at the upper end of that range. Unaveraged, it is under 0.002, as in a gap or a very light band, from about +0.12 to +1.17 eV.", "The remaining notes are on the crystal's structure and ground state.", "The magnetic order is undecided, since the lowest states are too close to rank with confidence.", "The ground state's Fermi level lies less than 0.1 eV below a gap of about 1.1 eV, with 1 hole between them for every 19 atoms."]}, "run_times": {"this_property": ["Our DFT code, r²SCAN+rVV10 single point with density of states (19 atoms, 5×5×5 k-mesh, 8×8×8 k-mesh for the density of states, spin-polarised): 2.6 min on 16 vCPUs (Intel Xeon)."]}}